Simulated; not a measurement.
{"step": "Ni(CH3N(CH3)CH2CHN(CH3)CH3)Cl2* → NiCl2* + CH3N(CH3)CH2CHN(CH3)CH3*", "face": "NiAl(110)", "about": "Part of a network of reactions for the thermal atomic layer deposition of NiAl on itself. The slab was cut from the crystal at rev-vdW-DF2's lattice (a = 2.881 Å), and is 6.2 Å thick, with its lowest 50% of atoms held and Al and Ni outermost. In rev-vdW-DF2 it had the lowest surface energy of 8 endings of 5 low-index faces that aren't polar, each in its smallest cell, at chemical potentials midway between those of the film's equilibria with its two neighbouring solids. In rev-vdW-DF2's tests of this slab with Cl, CO and an adatom, a finer k-mesh than the energies' moved an energy of adsorption by up to 0.02 eV (1.2%), a wider cell (where the site was the same) by 0.01 eV (1.1%), and more held layers by 0.04 eV (2.9%), where the percentages are of those energies' mean size.", "method": "Plane-wave PAW DFT in our DFT code. rev-vdW-DF2 made the structures and vibrations, from starts that learned potentials proposed, and r²SCAN+rVV10, optB88-vdW and RPBE are single points on those structures. optB88-vdW is close kin to rev-vdW-DF2, so their agreement shows little, and RPBE has no dispersion, so it binds large fragments too weakly. A star marks what is adsorbed. Each fragment is alone in its cell on a clean face, where a film that grows is crowded and rough. Energies are electronic, with no zero-point energy unless they say so. The slab is Al56Ni56, with its lowest 56 atoms held, in a cell of 1.64 nm² by 25 Å, with a dipole correction. Its k-mesh is 2×2 shifted for structures and 3×3 for energies, which are extrapolated from a Gaussian smearing of 0.2 eV. Each energy had a search for lower electronic states. rev-vdW-DF2's also tested for a magnet, and the other methods have spin only where it found one. Wavenumbers are with the slab held still, so by the reduced mass the stretch of a bond to one of its atoms is too low, by up to about half where that atom is much the lighter. Reactants and products are each at their lowest found, and apart, from runs that aren't among those timed here. For a metal complex that any cycle doses, a whole silane, H2, O2, O3 and N2O, that is only among the forms in which it lands from the gas. Atoms count as bonded within 1.22 times the sum of their covalent radii plus 0.1 Å, and hollows of different stacking aren't told apart.", "search": "The learned potential PET-MAD began 64 scans, and refined the lowest, which it also tried at 24 other places. Another learned potential climbed from 32 copies of the lowest tops. A second search began from a low pose of Ni(CH3N(CH3)CH2CHN(CH3)CH3)Cl2* that DFT had relaxed. DFT tried 4 of the lowest paths, and a lower one may exist. Moves between sites and conformers are taken to be faster than the step. One calculator jumped between all these structures, which is the likely cause of any warning on its trajectory's energy.", "known_errors": ["Against 15 barriers of small molecules on Ru, Rh, Ir and NiAl, derived from measurements (three are those of functionals that match molecular beams, one of them RPBE), the mean absolute error was 0.41 eV (46% of the mean size) in rev-vdW-DF2, 0.50 (55%) in r²SCAN+rVV10, 0.35 (39%) in optB88-vdW and 0.16 (18%) in RPBE. On average rev-vdW-DF2 put the 7 from the gas 0.56 eV (77%) too low, the 5 splittings on the surface 0.29 eV (31%) too low and the 3 recombinations 0.28 eV (22%) too high. In rev-vdW-DF2, 29 differences between them of over 0.2 eV (0.87 on average) were 58% off, and 86% had the right sign. So rev-vdW-DF2 missed our pass mark (0.2 eV and 25%, with differences under 50% off and 85% right in sign). RPBE met it. Trends between faces are barely tested. No measured case had a halogen, a precursor or a large ligand, or was on Mo or a silicide.", "In all 26 whole reactions that were checked against tabulated enthalpies (of metal halides, carbonyls and RuO₄), all four methods put the way from the gaseous precursor to the film too far uphill, by a mean 1.6 to 1.9 eV a molecule (47% to 57% of the mean size). Their spread doesn't show this error, and how it's shared among the steps is unknown.", "A random 162 steps were searched again on PET-MAD alone, about three times as hard and from another seed. In rev-vdW-DF2 its top was over 0.1 eV lower (about 14% of a typical barrier) in 24, and that much higher in 11. Only 10 of the lower ones were converged saddles that lead to the products, and those were at most 0.5 eV lower.", "As a test of the program alone, VASP made r²SCAN+rVV10 single points on the same structures for 1099 steps of smaller fragments without spin. Its barriers differed from our DFT code's by a mean 0.004 eV (0.6% of their mean size), and by at most 0.03."], "outcome": "The top is a saddle that was converged on DFT's forces, with a negative curvature along its mode. DFT relaxations from its two sides gave the structures before and after it. Those could stop at 0.05 eV/Å, so either may be a shelf and no true minimum.", "top_above_the_reactants_eV": {"rev-vdW-DF2": 0.36, "r²SCAN+rVV10": 0.52, "optB88-vdW": 0.33, "RPBE": 0.09, "range": "0.43 eV, 132% of their mean size (0.19 eV without RPBE)"}, "reaction_energy_eV": {"rev-vdW-DF2": -0.13, "r²SCAN+rVV10": -0.15, "optB88-vdW": -0.04, "RPBE": -0.24, "range": "0.20 eV, 143% of their mean size (0.11 eV without RPBE)", "signs": "agree"}, "rates": {"about": "By transition-state theory, at kT/h over the highest in free energy of the top and the two sides, with no tunnelling, diffusion or count of equivalent paths. Where two fragments meet, a constant is per site, and is to be multiplied by both coverages. The adsorbate's atoms vibrate harmonically on a rigid slab, with imaginary modes and those under 50 cm⁻¹ raised to that, which understates the entropy of what is loosely bound.", "°C": [200, 300, 400], "forward": {"rev-vdW-DF2_zero_point_change_to_the_top_eV": -0.06, "rev-vdW-DF2_prefactor_over_the_top_at_300_°C_per_s": "6.1e+13", "log10_rate_constant_per_s": {"rev-vdW-DF2": [10.6, 11.2, 11.6], "r²SCAN+rVV10": [8.8, 9.7, 10.4], "optB88-vdW": [10.8, 11.4, 11.8], "RPBE": [13.0, 13.1, 13.1], "range": [4.2, 3.4, 2.7], "range_without_RPBE": [2.0, 1.7, 1.4]}}, "backward": {"rev-vdW-DF2_zero_point_change_to_the_top_eV": -0.06, "rev-vdW-DF2_prefactor_over_the_top_at_300_°C_per_s": "6.0e+13", "log10_rate_constant_per_s": {"rev-vdW-DF2": [9.0, 9.9, 10.6], "r²SCAN+rVV10": [7.0, 8.3, 9.2], "optB88-vdW": [10.3, 11.0, 11.5], "RPBE": [10.3, 10.9, 11.3], "range": [3.3, 2.7, 2.3], "range_without_RPBE": [3.3, 2.7, 2.3]}}}, "in_rev-vdW-DF2": {"apart": {"Ni(CH3N(CH3)CH2CHN(CH3)CH3)Cl2*": "Ni to 2 Al and 2 Ni; C to 1 Al; N to 1 Al; Cl to 1 Al and 1 Ni; Cl to 1 Al", "NiCl2*": "Ni to 2 Al and 2 Ni; Cl to 1 Al (×2)", "CH3N(CH3)CH2CHN(CH3)CH3*": "N to 1 Al (×2); C to 1 Ni"}, "along_the_path": {"before": {"eV_against_the_top_on_the_structures_mesh": -0.41, "parting_Ni1–N6_Å": 2.15, "bonded": "Ni to 2 Al and 2 Ni; C to 1 Al; N to 1 Al; Cl to 1 Al (×2)"}, "top": {"eV_against_the_top_on_the_structures_mesh": 0.0, "parting_Ni1–N6_Å": 3.41, "bonded": "Ni to 2 Al and 2 Ni; C to 1 Al; N to 1 Al; Cl to 1 Al (×2)"}, "after": {"eV_against_the_top_on_the_structures_mesh": -0.19, "parting_Ni1–N6_Å": 3.74, "bonded": "Ni to 2 Al and 2 Ni; C to 1 Al; N to 1 Al; Cl to 1 Al (×2)"}}, "at_the_top": {"bonds_to_the_slab_Å": {"Ni1–Ni(s)": [2.3, 2.52], "Ni1–Al(s)": [2.38, 2.68], "C11–Al(s)": [2.2], "N16–Al(s)": [2.18], "Cl25–Al(s)": [2.38], "Cl26–Al(s)": [2.32]}, "own_bonds_Å": {"C2–N6": 1.45, "N6–C7": 1.44, "N6–C11": 1.42, "C11–C13": 1.53, "C13–N16": 1.49, "N16–C17": 1.49, "N16–C21": 1.48, "Ni1–Cl25": 2.33, "Ni1–Cl26": 2.36}, "bader_charge_e": -2.01, "bader_charges_e": {"Ni1": -0.14, "C2": 0.35, "N6": -1.05, "C7": 0.35, "C11": -0.05, "C13": 0.29, "N16": -1.1, "C17": 0.28, "C21": 0.28, "Cl25": -0.71, "Cl26": -0.74}, "work_function_eV": {"clean": 4.87, "with_it": 4.13}, "d_band_centre_of_the_bonded_atoms_when_clean_eV": -1.54, "largest_move_of_a_slab_atom_Å": 0.33, "wavenumbers_cm-1": "145i 50 62 67 70 77 84 95 117 124 142 146 165 168 180 192 200 212 213 219 241 281 306 306 331 419 443 482 501 519 809 833 898 940 986 1002 1036 1048 1065 1069 1074 1103 1135 1152 1210 1226 1263 1298 1331 1372 1383 1392 1400 1403 1410 1415 1417 1425 1427 1441 1441 1451 1460 2798 2828 2834 2855 2885 2911 2917 2932 2996 3001 3005 3010 3021 3025 3032", "structure_Å": "Ni1 0.00 0.00 1.58; C2 -1.95 0.04 3.90; H3 -1.34 0.93 4.12; H4 -1.31 -0.72 3.40; H5 -2.27 -0.41 4.87; N6 -3.06 0.38 3.05; C7 -3.66 1.68 3.19; H8 -4.10 1.99 2.21; H9 -2.90 2.42 3.47; H10 -4.48 1.71 3.94; C11 -3.76 -0.66 2.40; H12 -3.21 -1.59 2.57; C13 -5.21 -0.79 2.87; H14 -5.23 -0.77 3.98; H15 -5.81 0.06 2.50; N16 -5.90 -2.03 2.43; C17 -7.28 -1.98 2.98; H18 -7.24 -1.88 4.08; H19 -7.82 -2.90 2.72; H20 -7.82 -1.12 2.54; C21 -5.23 -3.23 2.99; H22 -5.81 -4.12 2.72; H23 -5.17 -3.14 4.09; H24 -4.23 -3.35 2.57; Cl25 0.82 2.01 2.43; Cl26 1.21 -1.75 2.62; Al(s) -1.30 1.22 0.00; Al(s) 1.10 -2.10 0.33; Ni(s) 1.22 0.35 -0.34; Ni(s) -1.21 -1.31 -0.20; Al(s) -3.60 -0.46 0.21; Al(s) -5.97 -2.12 0.25; Al(s) 1.09 2.84 0.22"}}, "notes": ["Whatever has over nine atoms other than H is in a wider cell than the rest. Each energy is taken against its own cell's clean slab."], "run_times": ["a search for a fragment's poses with the learned potential PET-MAD (138 atoms): 1,892 s on 16 vCPUs (Intel Xeon).", "a search for a step's saddles with the learned potential PET-MAD, 2 runs (138 atoms): 2,666 to 6,058 s each on 16 vCPUs (AMD EPYC).", "rev-vdW-DF2 search for a saddle and its ends in our DFT code, with the learned potential PET-MAD choosing the steps, 3 runs (138 atoms): 1,396 to 8,507 s each on 16 vCPUs (AMD EPYC, Intel Xeon).", "rev-vdW-DF2 relaxation of a slab in our DFT code (112 atoms): 39 s on 16 vCPUs (AMD EPYC).", "rev-vdW-DF2 single point on a slab in our DFT code, with a search for lower electronic states, 3 runs (112 to 138 atoms): 30 to 582 s each on 16 vCPUs (AMD EPYC, Intel Xeon).", "r²SCAN+rVV10 single point on a slab in our DFT code, with a search for lower electronic states, 2 runs (112 to 138 atoms): 181 to 360 s each on 16 vCPUs (AMD EPYC).", "optB88-vdW single point on a slab in our DFT code, with a search for lower electronic states, 2 runs (112 to 138 atoms): 49 to 160 s each on 16 vCPUs (AMD EPYC).", "RPBE single point on a slab in our DFT code, with a search for lower electronic states, 2 runs (112 to 138 atoms): 39 to 72 s each on 16 vCPUs (AMD EPYC).", "searches for saddles and their ends with a learned potential, and not DFT (138 atoms): 46 s on one shared H100.", "rev-vdW-DF2 force constants of an adsorbate by finite differences in our DFT code, 5 runs (138 atoms): 858 to 1,755 s each on 16 vCPUs (AMD EPYC, Intel Xeon)."]}